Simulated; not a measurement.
{"formula": "LuMnInSe3", "space_group": "Cmcm", "property": "relaxed structure and formation energy", "method": {"name": "r²SCAN+rVV10", "program": "dft"}, "notes": ["A learned potential took the relaxation's first steps, and DFT finished it. No distortion of lower symmetry was looked for, except any that an order of spins or orbitals brings, so the crystal may be unstable against one.", "The hull is built from a list of measured and predicted phases of these elements, in the same method. Most of those were relaxed by a learned potential and then loosely by DFT, which in a few left the potential's cell as it was.", "In our tests the cohesive energies of 22 transition metals missed by 0.4 eV per atom on average, and a compound carries its elements' errors in proportion.", "A label such as Se1 counts that element's sites, in the structure's order.", "Our list of phases has no other structure of this formula, so none was compared.", "Its gap is called direct or indirect in the zone of the magnetic cell, which is twice as large as the crystal's primitive cell and folds its bands.", "Without a U, the gap in r²SCAN+rVV10 of a compound with moments on an open d shell can be several times too narrow.", "r²SCAN+rVV10 can choose the wrong magnetic order, or give one to a crystal that really has none."], "values": {"formation_energy_eV_per_atom": -1.228, "energy_above_hull_meV_per_atom": 64, "cohesive_energy_eV_per_atom": 4.36, "band_gap_eV": 1.48, "gap_is_direct": false, "least_direct_gap_eV": 1.63, "density_g_per_cm3": 6.3, "volume_Å3_per_atom": 25.54, "magnetic_order": "antiferromagnetic", "kind_of_order_is_decided_in_this_method": true, "net_moment_μB_per_formula_unit": 0.0, "dimensions_of_bonding": 3, "is_polar": false, "nearest_neighbours_Å": {"Mn–Se": 2.47, "Lu–Se": 2.81, "In–Se": 3.27}, "neighbours": {"Lu": "6 Se (4 at 2.81 and 2 at 2.83 Å) [LuSe₆ octahedron]", "Mn": "4 Se (2 at 2.47 and 2 at 2.55 Å), 4 Lu at 3.44 Å and 2 In at 3.55 Å [MnSe₄ tetrahedron, angles 105 to 123°]", "In": "8 Se (2 at 3.27, 4 at 3.43 and 2 at 3.57 Å) and 2 Mn at 3.55 Å", "Se1": "2 Mn at 2.55 Å (105° apart), 2 Lu at 2.83 Å and 2 In at 3.27 Å", "Se2": "1 Mn at 2.47 Å, 2 Lu at 2.81 Å and 3 In (2 at 3.43 and 1 at 3.57 Å)"}, "lowest_mixture_of_other_formulas": [{"formula": "Lu2Se3", "space_group": "Fddd", "share_of_atoms": 0.417, "formation_energy_eV_per_atom": -2.095, "structure_is_from": "the Materials Project"}, {"formula": "MnSe", "space_group": "P6_3/mmc", "share_of_atoms": 0.333, "formation_energy_eV_per_atom": -0.93, "structure_is_from": "the Materials Project"}, {"formula": "InSe", "space_group": "R3m", "share_of_atoms": 0.167, "formation_energy_eV_per_atom": -0.654, "structure_is_from": "the Materials Project"}, {"formula": "In", "share_of_atoms": 0.083}], "energy_above_that_mixture_meV_per_atom": 64}, "structure": {"cell": {"a": 4.031, "b": 14.093, "c": 10.789}, "sites": [["Lu", "4a", 0, 0, 0], ["Mn", "4c", 0, 0.4501, 0.25], ["In", "4c", 0, 0.7429, 0.25], ["Se", "4c", 0, 0.0606, 0.25], ["Se", "8f", 0, 0.3664, 0.049]], "relaxed_in": "r²SCAN+rVV10", "before_relaxation": {"source": "a calculated one from the Open Quantum Materials Database", "space_group": "Cmcm", "cell": {"a": 4.084, "b": 14.465, "c": 10.838}, "sites": [["Lu", "4a", 0, 0, 0], ["Mn", "4c", 0, 0.4562, 0.25], ["In", "4c", 0, 0.7505, 0.25], ["Se", "4c", 0, 0.0642, 0.25], ["Se", "8f", 0, 0.3697, 0.0528]]}}, "notes_on_the_results": {"notes": ["Through its 6 Se, Lu shares edges with 2 Lu, 4 Mn and 6 In, and corners with 2 Lu (Lu–Se–Lu 145°) and 4 In. Through its 4 Se, Mn shares edges with 4 Lu and 3 In, and corners with 2 Mn (Mn–Se–Mn 105°) and 4 In. Through its 8 Se, In shares faces with 2 In, edges with 6 Lu, 3 Mn and 4 In, and corners with 4 Lu and 4 Mn.", "The formation energy is relative to hcp Lu (ferromagnetic in r²SCAN+rVV10, unlike the real metal; the moments lower that metal by about 25 meV per Lu atom), antiferromagnetic δ-Mn (lower in r²SCAN+rVV10 than its usual form), fcc In and trigonal Se."], "on_the_method": {"known_error": "On compounds with a large volume per atom in our tests, it missed measured formation enthalpies by 0.06 eV per atom and volumes by 1.7% on average. Its competing phases and elements may have used any of our builds. Put on one zero, their energies agreed within 0.13 meV per atom in nine of ten, but about one magnetic run in fifty ended in another state."}}, "run_times": {"relaxation_and_ground_state": ["The learned potential PET-OMat, first guess at the structure, which DFT may not use (12 atoms): 11 s on 4 vCPUs (AMD EPYC).", "r²SCAN+rVV10 single point, 4 runs (12 atoms, 48 k-points, spin-polarised): from 13 s (light settings) to 30 s on 4 vCPUs (Intel Xeon), summing to 76 s.", "r²SCAN+rVV10 single point, 9 runs (spin-polarised): from 10 s (24 atoms, 24 k-points, light settings) to 30 s (12 atoms, 192 k-points) on 16 vCPUs (Intel Xeon), summing to 2.4 min.", "r²SCAN+rVV10 relaxation, 4 runs (spin-polarised): from 18 s (12 atoms, 144 k-points, 2 steps) to 58 s (12 atoms, 81 k-points, 8 steps) on 16 vCPUs (Intel Xeon), summing to 2.7 min.", "r²SCAN+rVV10 single point with band energies, 3 runs (24 atoms, 72 k-points, spin-polarised): from 46 s (bands at 9 k-points) to 2.1 min (bands at 70 k-points) on 16 vCPUs (Intel Xeon), summing to 3.8 min.", "Together these used 2.5 vCPU-hours."]}}